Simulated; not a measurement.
{"formula": "Cs3GaS3", "space_group": "C2/m", "property": "effective masses", "method": {"name": "r²SCAN+rVV10 without spin–orbit coupling or phonons, as the bare bands' conductivity masses, averaged over each edge's carriers at 300 K", "program": "The DFT code and BoltzTraP2 26.3.1", "known_error": "We have no test on bands as narrow as its holes', whose masses depend strongly on the functional, and whose real carriers often hop as small polarons, while in our tests the electrons' masses of 12 semiconductors were 8% off HSE06's."}, "notes": ["A carrier's mass is the harmonic mean over directions.", "The distance to the next band is the least at one k-point, among the states within 0.1 eV of the edge.", "A density-of-states mass gives the effective density of states at 300 K, and can lie under the conductivity mass where a band isn't parabolic.", "The remaining notes are on the crystal's structure and ground state.", "The gap in r²SCAN+rVV10 is typically 20 to 30% too narrow, by our tests."], "structure": {"cell": {"a": 9.095, "b": 13.268, "c": 8.226, "beta": 105.31}, "sites": [["Cs", "4g", 0, 0.175, 0], ["Cs", "4h", 0, 0.2643, 0.5], ["Cs", "4i", 0.3847, 0, 0.1536], ["Ga", "4i", 0.159, 0, 0.6518], ["S", "4i", 0.1027, 0, 0.3556], ["S", "8j", 0.218, 0.3611, 0.2245]], "relaxed_in": "r²SCAN+rVV10", "starting_structure": "a calculated one, made by putting other elements into a structure from the Materials Project or the Crystallography Open Database and relaxing it with the learned potential PET-OMat"}, "values": {"electron_mass_mₑ": 0.37, "electron_masses_by_direction_mₑ": {"at 11° from [101]": 0.31, "along b": 0.34, "at 5° from [10−1]": 0.49}, "electron_density_of_states_mass_mₑ": 0.37, "effective_density_of_conduction_states_at_300_K_per_cm3": 5.6e+18, "conduction_bottom_at": "Γ", "distance_to_the_next_conduction_band_eV": 0.49, "hole_mass_mₑ": 7.5, "hole_masses_by_direction_mₑ": {"at 2° from [101]": 5.1, "at 8° from [10−1]": 7.2, "along b": 16}, "hole_density_of_states_mass_mₑ": 5.9, "effective_density_of_valence_states_at_300_K_per_cm3": 3.6e+20, "valence_top_at": "Γ", "distance_to_the_next_valence_band_eV": 0.0}, "ground_state": {"method": "r²SCAN+rVV10", "program": "dft", "energy_above_hull_meV_per_atom": 0, "magnetic_order": "none"}, "run_times": {"this_property": ["r²SCAN+rVV10 single point with band energies, 6 runs (14 atoms, 3×3×3 k-mesh): from 7 s (bands at 39 k-points) to 31 s (bands at 320 k-points) on 16 vCPUs (AMD EPYC), summing to 1.7 min.", "BoltzTraP2, band interpolation and Boltzmann transport (14 atoms, 9 bands, 519 irreducible k-points): 26 s on 4 vCPUs (AMD EPYC).", "Together these used 29 vCPU-minutes."]}}